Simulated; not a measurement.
{"material": "amorphous SiO₂/largely crystalline HfO₂ with an oxide layer of 75% Sc and 25% Al", "family": "dipole layers between amorphous silica and largely crystalline hafnia", "design": {"dopant": "Sc", "codopant": "Al", "share": 25}, "added_cations_1e14_per_cm2": {"Al": 1.81, "Sc": 5.44}, "method": "Learned potentials made this structure. NEP89 quenched the two films, and PET-MAD relaxed them, and then, with every mass set to 25 u, melted the middle of the stack at 5000 K, held it at 3200 K for 4.5 ps, cooled it to 1400 K in 9 ps and then to 100 K, and relaxed it. r²SCAN at 500 eV (PAW, Γ point, dipole correction) then relaxed it for up to 12 steps, towards 0.12 eV/Å. Atoms tagged 0 stayed where the potentials put them, and those tagged 2 moved as one body. The undoped stacks' and crystalline oxides' values were calculated beforehand in the DFT code, with the same PAW files. A threshold shift is the vacuum step of a blank, which is the same stack with a layer of HfO₂, less this stack's.", "check_against_measurements": "This method missed its check: for six elements, differences between mean shifts were 0.32 V off, where 0.25 was allowed and predicting no change gives 0.44. That supports a large change's direction, and not its size. The other quantities are unchecked. Measured with Al alone, in other stacks: +40 mV for each 10¹⁴/cm² (Suarez-Segovia et al., IEEE Electron Device Letters), and +0.12 V for 0.56 nm of its oxide (Zheng et al., IEEE Transactions on Electron Devices, 2022). Measured with Sc alone, in other stacks: −0.05 V for a whole film of its oxide, with fixed charge taken out (Adachi et al., ECS Transactions 11(4), 157, 2007).", "limits": "There is no silicon channel, gate metal or fixed charge, and the layer was put at the interface by hand. The potentials have no explicit long-range electrostatics. PET-MAD's energies favour large dipoles more than r²SCAN's do, so it probably exaggerates differences between layers. The slab's free faces can set its gap. The melt's height is fixed by an assumed volume for each oxide, which the added thickness mostly repeats.", "note": "This is one small glass. Its step scatters from glass to glass by 0.6 to 1.2 V, depending on the layer, so only the mean of many is a prediction. A state's shares are as the DFT code divides it among the atoms, and another division would give other shares.", "zero_of_the_shifts": "The blank only adds HfO₂ to HfO₂, which should shift nothing, yet its vacuum step lies 0.26 ± 0.05 V from that of the stack with no layer, for an unknown cause. So the zero of these shifts is unsure by about that much, and those from the blank were mostly more negative than the measured ones. This layer's mean shift is negative from the blank and positive from the stack with no layer, so the calculation doesn't show which way it moves a threshold.", "threshold_shift_of_all_cells_V": {"mean": -0.063, "standard_error": 0.067, "cells": 127, "mean_from_the_stack_with_no_layer": 0.198}, "r2SCAN": {"vacuum_step_hafnia_less_silica_eV": -2.523, "slab_gap_eV": 3.894, "highest_filled_state_shares": {"Si": 0.02, "O": 0.94, "Hf": 0.0, "Sc": 0.03, "Al": 0.0}, "lowest_empty_state_shares": {"Si": 0.0, "O": 0.41, "Hf": 0.59, "Sc": 0.01, "Al": 0.0}, "threshold_shift_V": 1.014, "largest_force_left_eV_per_angstrom": 0.094, "dopants": {"Al": {"effective_coordination_number": 4.78, "oxygen_bond_angstrom": 1.842, "share_of_its_oxygens_on_Si": 0.0, "share_of_its_oxygens_on_Hf": 0.9}, "Sc": {"effective_coordination_number": 4.16, "oxygen_bond_angstrom": 2.026, "share_of_its_oxygens_on_Si": 0.58, "share_of_its_oxygens_on_Hf": 0.53}}, "Si_O_Si_bridges": 40, "oxygens_on_one_Si": 16, "O_O_bonds": 0}, "structure_from_the_learned_potentials": {"cell_angstrom": [10.5, 10.5, 29.0], "elements": "Si O O O O O O Si O Si O O Si O Si Si O O O O O O O Si O Si Si Si O Si O O Si O Si O O O Si Si O O O O O O Si Si O O O O O O Si Si O O O O O Si Si O O O O Si O Si O Si O Hf Hf O Hf Hf Hf O O Hf Hf O O Hf Hf O Hf O O O O O O O Hf O Hf Hf O O O Hf O O O O O O Hf O O Hf O O O Hf O O O Hf O O O Hf O Hf O O O O O O O Hf Hf O Hf Hf O O O O O O O Sc O O Sc O O O Al Sc Sc Al O O O O Sc Sc", "tags": "00010101010100010110011010101001110000010110100111100011001011001011111012222121222122121121212221111221221122111111122222211221112121211221211111111111111111111111", "positions_angstrom": [[4.192, 7.309, 6.415], [10.113, 2.678, 7.091], [5.676, 0.878, 5.293], [4.396, 4.558, 12.241], [7.445, 2.252, 6.799], [2.292, 5.488, 10.828], [2.158, 2.069, 6.57], [5.03, 8.324, 11.861], [2.629, 6.923, 6.188], [0.958, 7.884, 12.739], [1.363, 6.406, 8.516], [10.137, 5.929, 10.477], [7.486, 5.762, 8.75], [6.693, 7.176, 8.637], [5.198, 10.013, 6.112], [8.239, 0.335, 9.95], [8.448, 8.192, 6.549], [7.716, 5.14, 10.224], [8.362, 5.958, 12.613], [10.499, 6.681, 6.148], [5.989, 3.708, 5.425], [3.604, 2.833, 10.538], [1.196, 7.817, 11.097], [3.377, 1.341, 7.366], [0.732, 8.183, 16.265], [1.363, 6.176, 6.888], [0.851, 5.455, 14.566], [5.959, 2.256, 6.176], [2.174, 5.93, 15.321], [1.162, 3.162, 7.251], [6.44, 9.789, 7.134], [5.362, 1.984, 12.375], [1.119, 6.445, 10.157], [7.284, 0.336, 13.24], [8.837, 1.728, 7.396], [5.156, 6.067, 6.056], [8.263, 9.516, 8.952], [6.666, 4.734, 7.796], [5.213, 7.354, 9.253], [0.333, 0.734, 16.173], [4.788, 8.552, 5.509], [2.909, 2.55, 13.098], [4.764, 5.982, 10.006], [4.737, 2.256, 7.276], [5.017, 9.833, 12.446], [1.644, 3.34, 8.807], [6.424, 5.077, 6.202], [6.106, 0.551, 12.15], [9.5, 8.924, 18.594], [2.143, 8.456, 13.66], [0.675, 6.314, 13.192], [8.926, 6.031, 8.066], [8.643, 1.626, 9.004], [3.774, 10.405, 6.782], [4.1, 2.944, 12.062], [8.957, 5.184, 11.299], [4.245, 7.67, 8.013], [7.83, 5.786, 5.701], [5.114, 8.58, 10.269], [1.404, 4.589, 6.565], [9.869, 5.372, 15.281], [7.223, 6.733, 13.422], [8.938, 6.659, 6.556], [8.978, 0.225, 6.784], [6.751, 0.508, 10.648], [2.813, 1.052, 8.863], [9.595, 3.828, 11.831], [2.274, 2.226, 9.823], [9.252, 0.171, 11.195], [3.821, 5.777, 11.317], [6.328, 7.481, 12.312], [8.029, 9.513, 7.341], [4.336, 6.869, 19.865], [9.565, 1.503, 23.28], [4.318, 9.336, 22.179], [0.819, 7.898, 23.703], [6.066, 1.501, 23.281], [0.819, 3.128, 18.397], [9.565, 6.752, 23.279], [4.349, 9.67, 20.04], [2.567, 8.22, 21.887], [7.815, 9.339, 22.182], [2.567, 6.749, 23.276], [4.223, 4.341, 19.919], [0.813, 5.457, 23.646], [0.816, 4.086, 22.177], [9.479, 5.613, 19.664], [7.811, 5.459, 23.652], [4.136, 3.215, 18.088], [7.903, 1.53, 18.997], [7.817, 2.652, 23.706], [0.972, 9.658, 20.056], [6.067, 2.972, 21.891], [2.772, 9.634, 18.075], [7.818, 7.901, 23.707], [4.316, 7.898, 23.705], [7.815, 4.089, 22.18], [2.494, 1.948, 18.008], [9.636, 0.237, 19.528], [6.15, 0.308, 19.604], [7.826, 9.64, 20.124], [2.566, 2.969, 21.885], [4.314, 2.648, 23.705], [4.363, 8.24, 18.314], [7.812, 0.21, 23.655], [9.554, 0.25, 21.695], [7.718, 7.945, 14.38], [5.696, 6.604, 17.751], [0.819, 2.648, 23.704], [2.562, 0.245, 21.694], [2.522, 5.8, 19.538], [6.096, 3.94, 18.13], [2.619, 7.164, 18.001], [9.212, 0.078, 13.155], [10.115, 8.728, 13.23], [2.418, 4.424, 18.028], [7.551, 3.45, 14.082], [0.817, 9.336, 22.178], [9.565, 8.224, 21.891], [6.062, 0.249, 21.695], [0.813, 0.207, 23.648], [4.316, 4.087, 22.178], [2.563, 5.495, 21.693], [9.645, 10.384, 15.379], [9.495, 4.125, 18.299], [6.067, 6.75, 23.279], [6.06, 5.498, 21.693], [5.997, 5.578, 19.489], [6.233, 9.302, 18.25], [7.806, 6.805, 19.467], [4.317, 0.207, 23.65], [3.864, 7.203, 12.128], [6.067, 8.223, 21.891], [9.963, 1.849, 13.675], [9.554, 5.499, 21.694], [9.262, 3.405, 15.01], [2.607, 0.509, 19.491], [9.566, 2.974, 21.891], [2.566, 1.5, 23.278], [0.992, 8.517, 18.216], [4.316, 5.456, 23.649], [6.363, 5.885, 14.594], [7.73, 4.283, 20.037], [0.848, 4.403, 20.075], [4.358, 3.109, 16.015], [7.874, 3.239, 16.524], [1.746, 0.836, 15.394], [0.658, 2.848, 12.392], [8.037, 7.863, 16.874], [4.475, 8.283, 16.17], [6.294, 7.452, 15.988], [0.576, 6.824, 19.382], [0.369, 0.16, 17.696], [1.014, 3.826, 14.294], [7.823, 8.373, 18.581], [6.296, 3.91, 15.411], [9.395, 8.316, 15.469], [7.826, 3.266, 18.35], [0.63, 1.7, 19.765], [4.636, 1.584, 19.206], [1.229, 1.76, 10.916], [10.485, 2.353, 16.499], [2.609, 7.842, 15.449], [2.59, 2.57, 15.037]]}, "structure_after_r2SCAN": {"cell_angstrom": [10.5, 10.5, 29.0], "elements": "Si O O O O O O Si O Si O O Si O Si Si O O O O O O O Si O Si Si Si O Si O O Si O Si O O O Si Si O O O O O O Si Si O O O O O O Si Si O O O O O Si Si O O O O Si O Si O Si O Hf Hf O Hf Hf Hf O O Hf Hf O O Hf Hf O Hf O O O O O O O Hf O Hf Hf O O O Hf O O O O O O Hf O O Hf O O O Hf O O O Hf O O O Hf O Hf O O O O O O O Hf Hf O Hf Hf O O O O O O O Sc O O Sc O O O Al Sc Sc Al O O O O Sc Sc", "tags": "00010101010100010110011010101001110000010110100111100011001011001011111012222121222122121121212221111221221122111111122222211221112121211221211111111111111111111111", "positions_angstrom": [[4.192, 7.309, 6.415], [10.113, 2.678, 7.091], [5.676, 0.878, 5.293], [4.416, 4.604, 12.242], [7.445, 2.252, 6.799], [2.304, 5.578, 10.867], [2.158, 2.069, 6.57], [5.072, 8.406, 11.819], [2.629, 6.923, 6.188], [1.089, 8.104, 12.627], [1.363, 6.406, 8.516], [10.163, 6.134, 10.466], [7.486, 5.762, 8.75], [6.693, 7.176, 8.637], [5.198, 10.013, 6.112], [8.243, 0.339, 9.93], [8.448, 8.192, 6.549], [7.766, 5.19, 10.242], [8.489, 6.164, 12.582], [10.499, 6.681, 6.148], [5.989, 3.708, 5.425], [3.611, 2.88, 10.507], [1.322, 7.98, 10.99], [3.377, 1.341, 7.366], [0.886, 8.439, 16.131], [1.363, 6.176, 6.888], [0.994, 5.684, 14.461], [5.959, 2.256, 6.176], [2.316, 6.167, 15.211], [1.162, 3.162, 7.251], [6.44, 9.789, 7.134], [5.402, 2.056, 12.324], [1.168, 6.556, 10.139], [7.334, 0.503, 13.226], [8.837, 1.728, 7.396], [5.156, 6.067, 6.056], [8.263, 9.516, 8.952], [6.666, 4.734, 7.796], [5.213, 7.354, 9.253], [0.413, 0.989, 16.018], [4.788, 8.552, 5.509], [2.951, 2.617, 13.056], [4.776, 5.998, 10.023], [4.737, 2.256, 7.276], [5.08, 9.898, 12.442], [1.644, 3.34, 8.807], [6.424, 5.077, 6.202], [6.15, 0.624, 12.132], [9.664, 9.233, 18.455], [2.281, 8.701, 13.524], [0.815, 6.546, 13.102], [8.926, 6.031, 8.066], [8.643, 1.626, 9.004], [3.774, 10.405, 6.782], [4.136, 3.0, 12.015], [9.028, 5.336, 11.282], [4.245, 7.67, 8.013], [7.83, 5.786, 5.701], [5.065, 8.619, 10.227], [1.404, 4.589, 6.565], [10.009, 5.642, 15.174], [7.34, 6.972, 13.321], [8.938, 6.659, 6.556], [8.978, 0.225, 6.784], [6.764, 0.523, 10.628], [2.813, 1.052, 8.863], [9.732, 4.034, 11.877], [2.286, 2.232, 9.811], [9.272, 0.216, 11.162], [3.844, 5.837, 11.341], [6.439, 7.626, 12.17], [8.029, 9.513, 7.341], [4.504, 7.235, 19.697], [9.742, 1.902, 23.076], [4.494, 9.735, 21.976], [0.995, 8.296, 23.5], [6.243, 1.9, 23.077], [0.962, 3.49, 18.186], [9.742, 7.151, 23.075], [4.527, 10.041, 19.842], [2.744, 8.619, 21.683], [7.992, 9.738, 21.979], [2.743, 7.148, 23.072], [4.388, 4.707, 19.734], [0.989, 5.856, 23.442], [0.993, 4.485, 21.974], [9.646, 5.986, 19.455], [7.988, 5.858, 23.449], [4.294, 3.567, 17.904], [8.063, 1.89, 18.806], [7.994, 3.05, 23.503], [1.144, 10.034, 19.874], [6.243, 3.371, 21.687], [2.934, 9.985, 17.89], [7.994, 8.3, 23.503], [4.492, 8.297, 23.501], [7.991, 4.488, 21.977], [2.64, 2.302, 17.77], [9.788, 0.583, 19.327], [6.315, 0.669, 19.389], [7.976, 10.003, 19.925], [2.743, 3.368, 21.682], [4.491, 3.047, 23.501], [4.527, 8.599, 18.14], [7.988, 0.609, 23.451], [9.731, 0.649, 21.492], [7.845, 8.233, 14.216], [5.856, 6.97, 17.592], [0.995, 3.047, 23.5], [2.738, 0.644, 21.49], [2.693, 6.152, 19.341], [6.257, 4.305, 17.939], [2.799, 7.512, 17.817], [9.261, 0.245, 13.103], [10.252, 8.929, 13.146], [2.582, 4.772, 17.841], [7.633, 3.739, 13.912], [0.993, 9.735, 21.975], [9.741, 8.623, 21.688], [6.238, 0.648, 21.491], [0.989, 0.606, 23.444], [4.493, 4.486, 21.974], [2.739, 5.894, 21.49], [9.73, 10.574, 15.305], [9.646, 4.495, 18.094], [6.243, 7.148, 23.076], [6.237, 5.897, 21.489], [6.162, 5.944, 19.296], [6.415, 9.652, 18.042], [7.962, 7.163, 19.313], [4.493, 0.606, 23.447], [3.966, 7.244, 12.175], [6.244, 8.621, 21.688], [10.02, 2.027, 13.607], [9.73, 5.898, 21.49], [9.356, 3.675, 14.815], [2.754, 0.872, 19.269], [9.742, 3.372, 21.688], [2.743, 1.899, 23.074], [1.158, 8.853, 18.051], [4.492, 5.855, 23.446], [6.479, 6.182, 14.521], [7.908, 4.639, 19.837], [1.007, 4.756, 19.874], [4.498, 3.394, 15.865], [8.018, 3.535, 16.348], [1.821, 1.036, 15.242], [0.785, 2.977, 12.349], [8.208, 8.128, 16.729], [4.613, 8.621, 16.013], [6.445, 7.823, 15.829], [0.764, 7.174, 19.229], [0.526, 0.448, 17.548], [1.138, 4.051, 14.204], [7.987, 8.714, 18.402], [6.405, 4.194, 15.258], [9.57, 8.479, 15.312], [7.984, 3.624, 18.16], [0.775, 2.063, 19.536], [4.787, 1.933, 18.997], [1.248, 1.788, 10.921], [10.586, 2.613, 16.35], [2.764, 8.094, 15.307], [2.7, 2.764, 14.993]]}, "run_times": ["melt and quench of 2 cells with the learned potential PET-MAD, 64 runs (164 atoms): 2,057 to 5,938 s each on 4 vCPUs (AMD EPYC, Intel Xeon).", "r²SCAN relaxation, 128 runs (164 atoms): 103 to 852 s each on 16 vCPUs (AMD EPYC, Intel Xeon).", "HSE06 single point, 4 runs (164 atoms): 403 to 654 s each on 16 vCPUs (AMD EPYC)."]}